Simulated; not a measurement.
{"series": "Ir(C2H5)F5* → Ir(C2H4)F5* + H*, on the clean faces of conductors", "what_changes": "the face", "about": "These values are gathered from the members' own records, and the series may have further members that aren't given here. A pair of members is compared in the methods that have both. The methods disagree on it if two put it in opposite orders, each by more than any stated margin, and it's otherwise too close to tell if one is within that margin. Signs are counted likewise. A percentage is null where the mean size is within the margin. Agreement between methods doesn't show that they're right.", "quantities": [{"quantity": "the reaction's energy, in eV", "methods_and_checks": ["Plane-wave PAW DFT. rev-vdW-DF2 made the structures and vibrations, from starts that learned potentials proposed, and r²SCAN+rVV10, optB88-vdW and RPBE are single points on those structures. optB88-vdW is close kin to rev-vdW-DF2, so their agreement shows little, and RPBE has no dispersion, so it binds large fragments too weakly. A star marks what is adsorbed. Each fragment is alone in its cell on a clean face, where a film that grows is crowded and rough. Energies are electronic, with no zero-point energy unless they say so. Against 9 binding energies of H, O and small molecules on Ru, Rh and Ir, derived from measurements, the mean absolute error was 0.33 eV (29% of the mean size) in rev-vdW-DF2, 0.49 (43%) in r²SCAN+rVV10, 0.33 (29%) in optB88-vdW and 0.29 (25%) in RPBE. In rev-vdW-DF2, all of them were too strong. RPBE's error is mostly that of NH₃ and two alkanes, which it binds too weakly or not at all. In rev-vdW-DF2, 7 differences between them of over 0.2 eV (0.61 on average) were 25% off, and 100% had the right sign. So rev-vdW-DF2 missed our pass mark (0.2 eV and 25%, with differences under 50% off and 85% right in sign). Trends between faces are barely tested. No measured case had a halogen, a precursor or a large ligand, or was on Mo or a compound. In all 26 whole reactions that were checked against tabulated enthalpies (of metal halides, carbonyls and RuO₄), all four methods put the way from the gaseous precursor to the film too far uphill, by a mean 1.6 to 1.9 eV a molecule (47% to 57% of the mean size). Their spread doesn't show this error, and how it's shared among the steps is unknown."], "members": [{"member": "Ir(111)", "rev-vdW-DF2": -0.38, "r²SCAN+rVV10": -0.4, "optB88-vdW": -0.32, "RPBE": -0.25}, {"member": "IrAl(110)", "rev-vdW-DF2": -0.62, "r²SCAN+rVV10": -0.61, "optB88-vdW": -0.59, "RPBE": -0.28}], "agreement": {"margin": 0.05, "all methods but RPBE": {"on_each_member's_sign": {"agree": 2, "disagree": 0}, "on_each_pair's_order": {"agree": 1, "disagree": 0}}, "all methods": {"on_each_member's_sign": {"agree": 2, "disagree": 0}, "on_each_pair's_order": {"agree": 0, "disagree": 0, "too_close_to_tell": 1}}, "r²SCAN+rVV10 against rev-vdW-DF2": {"on_each_member's_sign": {"agree": 2, "disagree": 0}, "on_each_pair's_order": {"agree": 1, "disagree": 0}, "mean_difference": -0.005, "mean_absolute_difference_as_percent_of_the_mean_size": 3.0, "mean_absolute_difference_in_changes_between_members_as_percent_of_their_mean_size": 12.5}, "optB88-vdW against rev-vdW-DF2": {"on_each_member's_sign": {"agree": 2, "disagree": 0}, "on_each_pair's_order": {"agree": 1, "disagree": 0}, "mean_difference": 0.045, "mean_absolute_difference_as_percent_of_the_mean_size": 9.0, "mean_absolute_difference_in_changes_between_members_as_percent_of_their_mean_size": 12.5}, "RPBE against rev-vdW-DF2": {"on_each_member's_sign": {"agree": 2, "disagree": 0}, "on_each_pair's_order": {"agree": 0, "disagree": 0, "too_close_to_tell": 1}, "mean_difference": 0.235, "mean_absolute_difference_as_percent_of_the_mean_size": 47.0, "mean_absolute_difference_in_changes_between_members_as_percent_of_their_mean_size": 87.5}}}, {"quantity": "the barrier, as the rise from the reactants to the highest of them, the top and the products, in eV", "methods_and_checks": ["Plane-wave PAW DFT. rev-vdW-DF2 made the structures and vibrations, from starts that learned potentials proposed, and r²SCAN+rVV10, optB88-vdW and RPBE are single points on those structures. optB88-vdW is close kin to rev-vdW-DF2, so their agreement shows little, and RPBE has no dispersion, so it binds large fragments too weakly. A star marks what is adsorbed. Each fragment is alone in its cell on a clean face, where a film that grows is crowded and rough. Energies are electronic, with no zero-point energy unless they say so. Against 15 barriers of small molecules on Ru, Rh, Ir and NiAl, derived from measurements (three are those of functionals that match molecular beams, one of them RPBE), the mean absolute error was 0.41 eV (46% of the mean size) in rev-vdW-DF2, 0.50 (55%) in r²SCAN+rVV10, 0.35 (39%) in optB88-vdW and 0.16 (18%) in RPBE. On average rev-vdW-DF2 put the 7 from the gas 0.56 eV (77%) too low, the 5 splittings on the surface 0.29 eV (31%) too low and the 3 recombinations 0.28 eV (22%) too high. In rev-vdW-DF2, 29 differences between them of over 0.2 eV (0.87 on average) were 58% off, and 86% had the right sign. So rev-vdW-DF2 missed our pass mark (0.2 eV and 25%, with differences under 50% off and 85% right in sign). RPBE met it. Trends between faces are barely tested. No measured case had a halogen, a precursor or a large ligand, or was on Mo or a silicide. In all 26 whole reactions that were checked against tabulated enthalpies (of metal halides, carbonyls and RuO₄), all four methods put the way from the gaseous precursor to the film too far uphill, by a mean 1.6 to 1.9 eV a molecule (47% to 57% of the mean size). Their spread doesn't show this error, and how it's shared among the steps is unknown."], "members": [{"member": "Ir(111)", "note": "Further bonds part past its top.", "rev-vdW-DF2": 0.9, "r²SCAN+rVV10": 0.82, "optB88-vdW": 1.0, "RPBE": 1.28}, {"member": "IrAl(110)", "note": "On the lowest proposed path DFT couldn't converge this step's saddle, so the barrier is only an estimate, which may be too high or too low. Further bonds part past its top. ", "rev-vdW-DF2": 0.07, "r²SCAN+rVV10": 0.08, "optB88-vdW": 0.16, "RPBE": 0.58}], "agreement": {"margin": 0.05, "all methods but RPBE": {"on_each_member's_sign": {"agree": 2, "disagree": 0}, "on_each_pair's_order": {"agree": 1, "disagree": 0}}, "all methods": {"on_each_member's_sign": {"agree": 2, "disagree": 0}, "on_each_pair's_order": {"agree": 1, "disagree": 0}}, "r²SCAN+rVV10 against rev-vdW-DF2": {"on_each_member's_sign": {"agree": 2, "disagree": 0}, "on_each_pair's_order": {"agree": 1, "disagree": 0}, "mean_difference": -0.035, "mean_absolute_difference_as_percent_of_the_mean_size": 9.3, "mean_absolute_difference_in_changes_between_members_as_percent_of_their_mean_size": 10.8}, "optB88-vdW against rev-vdW-DF2": {"on_each_member's_sign": {"agree": 2, "disagree": 0}, "on_each_pair's_order": {"agree": 1, "disagree": 0}, "mean_difference": 0.095, "mean_absolute_difference_as_percent_of_the_mean_size": 19.6, "mean_absolute_difference_in_changes_between_members_as_percent_of_their_mean_size": 1.2}, "RPBE against rev-vdW-DF2": {"on_each_member's_sign": {"agree": 2, "disagree": 0}, "on_each_pair's_order": {"agree": 1, "disagree": 0}, "mean_difference": 0.445, "mean_absolute_difference_as_percent_of_the_mean_size": 91.8, "mean_absolute_difference_in_changes_between_members_as_percent_of_their_mean_size": 15.7}}}]}